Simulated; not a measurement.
{"formula": "KY(TeO3)2", "space_group": "Pnma", "property": "relaxed structure and ground state", "method": {"name": "HSEsol", "program": "dft", "in_general": "The crystal is relaxed with density functional theory in a plane-wave PAW code, using HSEsol, a hybrid of PBEsol with a quarter of exact exchange at short range, with spin. DFT starts from a learned potential's guess (PET-MAD or PET-OMat) where that lies near the starting structure, and from the starting structure too where the guess goes far. A few collinear magnetic orders are tried wherever a moment survives, and the relaxation keeps the starting symmetry unless such an order lowers it. All this is at 0 K, for perfectly ordered crystals, without zero-point energy, spin–orbit coupling, a Hubbard U or long-range dispersion forces. Here r²SCAN relaxes each crystal first and searches its magnetic orders. HSEsol then relaxes it again on a coarser k-mesh, and its energy is corrected to the usual mesh by the change that r²SCAN shows between the two. In HSE06, where we tested it, that leaves an error of about 2 meV per atom in an insulator, and up to 20 in a metal. Where both functionals give a crystal no moments and a gap of over 0.15 eV, and r²SCAN shows that the coarser mesh displaces its structure, that is corrected in the same way.", "caveats": ["HSEsol keeps HSE06's screening length, which HSE06's authors chose partly by its agreement with 13 solids' measured band gaps, and this crystal may have been among them."]}, "values": {"volume_Å3_per_atom": 17.08, "density_g_per_cm3": 4.66, "formation_energy_eV_per_atom": -1.96, "band_gap_eV": 4.15, "least_direct_gap_eV": 4.15, "magnetic_order": "none"}, "structure": {"cell": {"a": 13.435, "b": 5.97, "c": 8.517}, "sites": [["K", "4c", 0.1273, 0.25, 0.002], ["Y", "4c", 0.4092, 0.25, 0.7877], ["Te", "4c", 0.1965, 0.25, 0.5058], ["Te", "4c", 0.4198, 0.25, 0.2202], ["O", "4c", 0.3315, 0.25, 0.5528], ["O", "4c", 0.48, 0.25, 0.0246], ["O", "8d", 0.0108, 0.5135, 0.8066], ["O", "8d", 0.2002, 0.0108, 0.3685]], "relaxed_in": "HSEsol", "starting_structure": "a measured one from the Crystallography Open Database", "before_relaxation": {"space_group": "Pnma", "cell": {"a": 13.563, "b": 5.991, "c": 8.56}, "sites": [["K", "4c", 0.1296, 0.25, 0.0043], ["Y", "4c", 0.409, 0.25, 0.7878], ["Te", "4c", 0.197, 0.25, 0.5042], ["Te", "4c", 0.4202, 0.25, 0.2213], ["O", "4c", 0.3311, 0.25, 0.5528], ["O", "4c", 0.4783, 0.25, 0.0248], ["O", "8d", 0.0104, 0.5127, 0.8066], ["O", "8d", 0.2007, 0.0116, 0.3676]]}}, "measured": ["Measured at 298 K: a = 13.563 Å, b = 5.991 Å and c = 8.560 Å (Kim et al., Inorganic Chemistry, 2014; COD 4341954). The relaxed volume is 1.8% smaller. In the measured cell, the relaxed fractional coordinates put every atom within 0.04 Å of its measured place."], "notes_on_the_results": {"notes": ["Relaxed KY(TeO₃)₂: space group Pnma, 40 atoms in the primitive cell, 17.08 Å³ per atom, 4.66 g/cm³", "Neighbours: K has 10 O (8 at 2.77 to 3.07 and 2 at 3.57 Å) [1 more O at 4.00 Å]. Y has 6 O (3 at 2.23, 2 at 2.25 and 1 at 2.26 Å) [YO₆ octahedron, angles 88 to 94°]. Te1 and Te2 have 3 O at 1.84 to 1.86 Å [TeO₃ trigonal pyramid]. O1 and O3 have 1 Te at 1.84 to 1.86 Å, 1 Y at 2.23 to 2.26 Å and 2 K at 2.77 to 3.07 Å. O2 has 1 Te at 1.85 Å and 1 Y at 2.23 Å. O4 has 1 Te at 1.85 Å, 1 Y at 2.25 Å and 2 K at 3.02 and 3.57 Å. The shortest K–Te distance is 3.66 Å and K–Y 3.83 Å.", "Formation energy: −1.960 eV per atom, from bcc K (space group Im-3m), hcp Y (space group P6_3/mmc, ferromagnetic in the lowest state that our search found in HSEsol, unlike the real metal), trigonal Te (space group P3_121) and O₂ molecules.", "Magnetism: no moments.", "r²SCAN had relaxed the crystal to 17.61 Å³ per atom.", "Band gap (HSEsol): 4.15 eV, direct, at Γ. On this structure r²SCAN's gap is 3.45 eV, and direct."]}, "run_times": {"this_calculation": ["The learned potential PET-MAD, first guess at the structure, which DFT may not use (40 atoms): 13 s on 4 vCPUs (AMD EPYC).", "r²SCAN single point, 3 runs (40 atoms): from 12 s (18 k-points, spin-polarised) to 23 s (60 k-points) on 16 vCPUs (AMD EPYC), summing to 47 s.", "r²SCAN single point (40 atoms, 6 k-points): 15 s on 4 vCPUs (AMD EPYC).", "r²SCAN relaxation (40 atoms, 18 k-points, 7 steps): 14 s on 16 vCPUs (AMD EPYC).", "HSEsol relaxation (40 atoms, 6 k-points, 6 steps): 7.4 min on 16 vCPUs (AMD EPYC).", "r²SCAN single point with band energies, 2 runs (40 atoms, 18 k-points): 16 s (bands at 7 k-points) and 72 s (bands at 80 k-points) on 16 vCPUs.", "HSEsol single point (40 atoms, 18 k-points): 85 s on 32 vCPUs (AMD EPYC).", "Together these used 3.4 vCPU-hours."]}}